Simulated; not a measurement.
{"material": "amorphous Hf₀.₆Zr₀.₄O₂ on GaN", "family": "amorphous insulators on GaN and silicon carbide", "design": {"channel": "GaN", "host": "Hf", "guest": "Zr", "share": 0.4, "nitrogen": 0}, "what": "one cell of amorphous Hf₀.₆Zr₀.₄O₂", "formula": "Hf20Zr13O66", "method": "Quenched from the melt with the learned potential PET-MAD, which also gave the vibrations, and relaxed with its cell in r²SCAN (our DFT code). The gap with vibrations is from one snapshot, so its difference from the gap at rest is noisy. A gap is at Γ. It passes over one filled level for every 20 anions, and up to as many empty ones that are spread over fewer than ten atoms. The optical permittivity is from r²SCAN in VASP.", "check_against_measurements": {"summary": "Barriers for holes were compared with 18 photoemission values from three groups, mostly of simple oxides on GaN. A change of insulator within one group's values was 0.63 eV off, against 1.03 eV for predicting no change, but among the metal oxides alone it was hardly better than predicting no change. Barriers for electrons failed the same check (1.6 eV off, no better than no change), and oxynitrides, the interface's own dipole and the other properties are unchecked.", "properties": {"barrier for holes": {"bar": "missed, with an error in a change of 0.63 eV, where 0.5 was allowed and predicting no change gives 1.03", "least_change_taken_as_resolved": "0.65 eV"}}, "failed": {"barrier for electrons": "an error in a change of 1.63 eV, against a bar of 0.50 and 1.60 for predicting no change"}}, "known_limit": "Against 12 measured cases on GaN and SiC, ten of this method's conduction edges were within about 0.8 eV, as often high as low. MgO's was about 3 eV too low, and that of an oxide of Al and Ti 1.5 eV too high. So a change in the barrier for electrons between insulators was no better than predicting none.", "caveats": ["By our own rule, a cell is partly crystallised if its cations' strongest Bragg peak is over half a perfect crystal's. Glassy ones have 0.15 to 0.4 of it, and some lie between.", "The hybrid's gaps of these glasses can miss those of real films by about 2 eV either way. Silica's is 9.9 eV against a measured 8.9 (Afanas'ev and Stesmans, 2000), and MgO's barriers on GaN are 2.3 eV for holes and 0.1 for electrons, against a measured 1.2 and 2.8 (Supardan and colleagues, 2019)."], "quench_ps": 13.8, "partly_crystallised": false, "density_g_cm3": 7.481, "optical_permittivity_zz": 4.237, "gap_ev": {"r2scan": 4.429, "hse06": 5.525, "dielectric_dependent_pbe0": 6.158, "dielectric_dependent_pbe0_with_vibrations": 5.908}, "cations": {"Hf": {"anions_around": 6.25, "median_bond_angstrom": 2.094}, "Zr": {"anions_around": 6.538, "median_bond_angstrom": 2.115}}, "largest_force_left_ev_angstrom": 0.045, "structure_from_learned_potential": {"lattice_angstrom": [[10.911, 0.0, 0.0], [0.0, 10.911, 0.0], [0.0, 0.0, 10.911]], "sites_fractional": [["O", 0.3499, 0.8684, 0.168], ["Zr", 0.4086, 0.0135, 0.0636], ["O", 0.3848, 0.6813, 0.3738], ["O", 0.5078, 0.4469, 0.0053], ["Hf", 0.355, 0.4986, 0.4085], ["Zr", 0.6356, 0.3036, 0.3913], ["O", 0.7485, 0.3587, 0.5438], ["Zr", 0.4894, 0.7853, 0.266], ["O", 0.7181, 0.125, 0.3853], ["O", 0.5798, 0.9562, 0.1584], ["Hf", 0.3484, 0.2629, 0.2233], ["O", 0.4606, 0.1149, 0.843], ["O", 0.2595, 0.0392, 0.9429], ["O", 0.9264, 0.6722, 0.2544], ["O", 0.9115, 0.665, 0.8624], ["Hf", 0.0176, 0.7602, 0.1136], ["Hf", 0.7544, 0.9758, 0.088], ["Hf", 0.8951, 0.0894, 0.3447], ["O", 0.9644, 0.2571, 0.3349], ["Hf", 0.9478, 0.5047, 0.9515], ["O", 0.2025, 0.099, 0.6025], ["O", 0.3449, 0.9378, 0.7111], ["O", 0.2634, 0.3205, 0.3829], ["Hf", 0.7923, 0.769, 0.3339], ["O", 0.1797, 0.5329, 0.3398], ["O", 0.6768, 0.3652, 0.2178], ["O", 0.0378, 0.913, 0.7207], ["O", 0.2853, 0.0881, 0.202], ["O", 0.84, 0.8085, 0.0527], ["O", 0.0711, 0.5827, 0.0723], ["O", 0.8221, 0.1396, 0.1488], ["O", 0.833, 0.9333, 0.2549], ["Hf", 0.2598, 0.5403, 0.1275], ["O", 0.4903, 0.6866, 0.5785], ["O", 0.9594, 0.5061, 0.4322], ["O", 0.0998, 0.149, 0.8241], ["O", 0.4519, 0.2012, 0.0726], ["O", 0.7663, 0.6621, 0.4839], ["O", 0.2315, 0.6884, 0.7137], ["Zr", 0.0828, 0.9798, 0.5421], ["Hf", 0.6063, 0.5279, 0.1336], ["Hf", 0.5559, 0.0395, 0.4384], ["Hf", 0.2782, 0.1217, 0.7703], ["O", 0.6478, 0.6764, 0.2451], ["O", 0.1901, 0.831, 0.4817], ["O", 0.5325, 0.4445, 0.4609], ["Zr", 0.0808, 0.3649, 0.4186], ["O", 0.8981, 0.016, 0.9171], ["Hf", 0.7467, 0.7588, 0.8881], ["Zr", 0.6918, 0.2423, 0.6885], ["O", 0.3364, 0.4819, 0.5955], ["O", 0.9099, 0.0488, 0.5401], ["O", 0.6943, 0.5892, 0.6806], ["O", 0.5719, 0.1827, 0.5561], ["O", 0.3171, 0.3091, 0.8117], ["O", 0.6331, 0.6557, 0.9879], ["O", 0.7889, 0.486, 0.0514], ["Zr", 0.0495, 0.6765, 0.4075], ["Hf", 0.216, 0.9312, 0.2835], ["O", 0.9998, 0.6455, 0.6119], ["O", 0.0967, 0.4724, 0.8327], ["O", 0.8733, 0.4386, 0.7648], ["Hf", 0.6595, 0.7642, 0.5968], ["O", 0.8704, 0.1983, 0.7264], ["O", 0.2878, 0.5892, 0.9535], ["O", 0.4359, 0.8706, 0.9392], ["O", 0.9466, 0.8226, 0.4405], ["Hf", 0.0618, 0.7341, 0.7604], ["Zr", 0.2701, 0.5044, 0.7717], ["O", 0.4227, 0.4498, 0.24], ["O", 0.0625, 0.3479, 0.5997], ["O", 0.1448, 0.7586, 0.2518], ["O", 0.7942, 0.8357, 0.7115], ["O", 0.6862, 0.059, 0.7267], ["Zr", 0.8561, 0.5198, 0.5958], ["O", 0.5409, 0.9233, 0.5964], ["Hf", 0.4873, 0.2957, 0.9126], ["O", 0.5614, 0.3573, 0.7444], ["Zr", 0.4554, 0.6858, 0.9343], ["O", 0.6344, 0.8589, 0.4047], ["O", 0.0923, 0.8079, 0.938], ["O", 0.492, 0.1918, 0.3346], ["O", 0.0768, 0.9475, 0.1298], ["O", 0.4456, 0.562, 0.7928], ["Zr", 0.3617, 0.8231, 0.5672], ["Hf", 0.5329, 0.5077, 0.6402], ["Zr", 0.5346, 0.9536, 0.7882], ["Hf", 0.0116, 0.3052, 0.77], ["O", 0.0815, 0.034, 0.3639], ["Hf", 0.8635, 0.0114, 0.7339], ["O", 0.6741, 0.2469, 0.9254], ["O", 0.5801, 0.7678, 0.7845], ["O", 0.6744, 0.9278, 0.9268], ["O", 0.237, 0.3675, 0.1139], ["O", 0.4398, 0.6519, 0.1263], ["Hf", 0.7837, 0.2948, 0.0581], ["O", 0.9433, 0.3181, 0.9661], ["Zr", 0.0806, 0.992, 0.9529], ["O", 0.3938, 0.9334, 0.4002]]}, "structure_after_r2scan": {"lattice_angstrom": [[10.872, -0.248, -0.246], [-0.248, 10.905, 0.089], [-0.246, 0.089, 10.892]], "sites_fractional": [["O", 0.3435, 0.8693, 0.1655], ["Zr", 0.4094, 0.0118, 0.0609], ["O", 0.3841, 0.6761, 0.3514], ["O", 0.4959, 0.4464, 0.0055], ["Hf", 0.3596, 0.4977, 0.3999], ["Zr", 0.6351, 0.3073, 0.394], ["O", 0.7487, 0.3705, 0.5454], ["Zr", 0.4885, 0.7856, 0.2547], ["O", 0.7177, 0.1298, 0.3775], ["O", 0.5833, 0.9583, 0.1482], ["Hf", 0.3427, 0.2617, 0.2156], ["O", 0.4595, 0.1172, 0.8401], ["O", 0.2591, 0.0298, 0.9354], ["O", 0.9204, 0.6671, 0.2624], ["O", 0.9076, 0.6646, 0.8561], ["Hf", 0.0176, 0.7546, 0.1218], ["Hf", 0.7632, 0.9729, 0.0823], ["Hf", 0.8944, 0.0933, 0.3453], ["O", 0.972, 0.2596, 0.3598], ["Hf", 0.9452, 0.5092, 0.9526], ["O", 0.1875, 0.0981, 0.602], ["O", 0.3466, 0.9442, 0.7047], ["O", 0.2584, 0.3231, 0.3701], ["Hf", 0.7917, 0.7674, 0.3364], ["O", 0.175, 0.5346, 0.3832], ["O", 0.6783, 0.3683, 0.2172], ["O", 0.0413, 0.9064, 0.7331], ["O", 0.2814, 0.0868, 0.196], ["O", 0.8424, 0.8045, 0.0487], ["O", 0.076, 0.58, 0.0791], ["O", 0.8325, 0.1398, 0.1512], ["O", 0.8328, 0.9307, 0.2549], ["Hf", 0.2685, 0.5347, 0.1033], ["O", 0.484, 0.6828, 0.5678], ["O", 0.9585, 0.4982, 0.4574], ["O", 0.0971, 0.1482, 0.8291], ["O", 0.4484, 0.2018, 0.0704], ["O", 0.7569, 0.6613, 0.4871], ["O", 0.2446, 0.6927, 0.706], ["Zr", 0.0724, 0.9635, 0.5405], ["Hf", 0.6084, 0.5303, 0.1264], ["Hf", 0.5573, 0.0408, 0.4363], ["Hf", 0.2725, 0.1197, 0.7666], ["O", 0.6458, 0.6788, 0.2375], ["O", 0.1885, 0.8268, 0.4863], ["O", 0.5333, 0.4437, 0.4609], ["Zr", 0.0929, 0.3677, 0.4494], ["O", 0.899, 0.018, 0.9187], ["Hf", 0.7451, 0.7551, 0.8799], ["Zr", 0.7045, 0.2546, 0.6935], ["O", 0.339, 0.4718, 0.5861], ["O", 0.9048, 0.0375, 0.538], ["O", 0.6912, 0.6012, 0.6922], ["O", 0.5862, 0.1847, 0.5538], ["O", 0.3145, 0.3073, 0.8101], ["O", 0.629, 0.6515, 0.9762], ["O", 0.7897, 0.4908, 0.05], ["Zr", 0.0487, 0.6705, 0.4174], ["Hf", 0.2172, 0.9332, 0.2873], ["O", 0.0001, 0.6552, 0.6208], ["O", 0.0885, 0.4919, 0.833], ["O", 0.8617, 0.4254, 0.7649], ["Hf", 0.6518, 0.7691, 0.5905], ["O", 0.8855, 0.2025, 0.7056], ["O", 0.2834, 0.586, 0.9335], ["O", 0.4378, 0.873, 0.9354], ["O", 0.9466, 0.818, 0.4471], ["Hf", 0.0786, 0.7271, 0.7737], ["Zr", 0.2614, 0.489, 0.7516], ["O", 0.4202, 0.452, 0.2321], ["O", 0.1095, 0.3627, 0.6383], ["O", 0.1408, 0.7583, 0.2644], ["O", 0.7852, 0.8457, 0.709], ["O", 0.694, 0.0717, 0.7386], ["Zr", 0.8495, 0.5323, 0.6059], ["O", 0.5439, 0.9277, 0.5951], ["Hf", 0.4882, 0.2962, 0.9108], ["O", 0.5666, 0.3561, 0.7447], ["Zr", 0.4511, 0.6884, 0.9177], ["O", 0.6338, 0.8591, 0.4025], ["O", 0.0973, 0.7977, 0.9493], ["O", 0.4875, 0.1937, 0.3355], ["O", 0.0744, 0.9415, 0.1302], ["O", 0.4397, 0.5506, 0.7862], ["Zr", 0.3575, 0.8198, 0.5751], ["Hf", 0.5308, 0.5062, 0.6415], ["Zr", 0.5382, 0.9608, 0.7879], ["Hf", 0.0151, 0.3071, 0.7883], ["O", 0.0784, 0.0269, 0.3639], ["Hf", 0.8672, 0.0169, 0.7321], ["O", 0.6747, 0.2501, 0.9378], ["O", 0.5661, 0.7716, 0.7756], ["O", 0.6763, 0.9205, 0.9235], ["O", 0.236, 0.3615, 0.0952], ["O", 0.4387, 0.6563, 0.1093], ["Hf", 0.7857, 0.299, 0.0716], ["O", 0.944, 0.3235, 0.9732], ["Zr", 0.0806, 0.9839, 0.9521], ["O", 0.3908, 0.9332, 0.3994]]}, "run_times": ["r²SCAN and HSE06 on the channel's crystal in our DFT code (4 atoms): 11 s on 16 vCPUs (Intel Xeon).", "melt, quench and vibrations of the glass with PET-MAD, 6 runs (99 atoms): 1,323 to 3,395 s each on 4 vCPUs (AMD EPYC, Intel Xeon).", "r²SCAN relaxation of the glass in our DFT code, 6 runs (99 atoms): 97 to 280 s each on 16 vCPUs (AMD EPYC, Intel Xeon).", "levels of the glass in our DFT code, once with HSE06 and twice with dielectric-dependent PBE0, 6 runs (99 atoms): 339 to 911 s each on 16 vCPUs (AMD EPYC, Intel Xeon).", "melt and quench of the insulator on the channel with PET-MAD, 10 runs (282 atoms): 814 to 1,412 s each on 16 vCPUs (AMD EPYC, Intel Xeon).", "r²SCAN relaxation of the stack in our DFT code, 10 runs (372 atoms): 387 to 1,200 s each on 16 vCPUs (AMD EPYC, Intel Xeon)."]}